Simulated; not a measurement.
{"formula": "NaCd2Zn2As3", "space_group": "R-3m", "property": "spin–orbit splittings at the band edges", "method": {"name": "r²SCAN with spin–orbit coupling", "program": "dft", "known_error": "In our tests on 11 semiconductors with no atom heavier than tellurium, r²SCAN's split-off energies were typically 5% under the measured ones (in Carrier and Wei, arXiv:cond-mat/0403409), while its gaps are usually too narrow, and its spin splittings have had only one test against measurement (Sakano et al., arXiv:1205.3005)."}, "notes": ["The bands, and so the gap, were made self-consistent with spin–orbit coupling, with no atom moved.", "The crystal has an inversion, which with time reversal keeps every level twofold, so no band's spins are split."], "caution": "Some of these results are doubtful; see the notes after them.", "structure": {"cell": {"a": 4.209, "c": 35.65}, "sites": [["Na", "3a", 0, 0, 0], ["Cd", "6c", 0, 0, 0.2023], ["Zn", "6c", 0, 0, 0.397], ["As", "3b", 0, 0, 0.5], ["As", "6c", 0, 0, 0.2774]], "relaxed_in": "r²SCAN", "starting_structure": "a calculated one from the Open Quantum Materials Database"}, "values": {"r²SCAN_gap_without_the_coupling_eV": 0.23, "r²SCAN_gap_with_the_coupling_eV": 0.14, "valence_top_at": "Γ", "conduction_bottom_at": "Γ", "valence_spin_splitting_meV": 0, "valence_spin_splitting_coefficient_α_eV_Å": 0, "conduction_spin_splitting_meV": 0, "conduction_spin_splitting_coefficient_α_eV_Å": 0}, "ground_state": {"method": "r²SCAN", "program": "dft", "energy_above_hull_meV_per_atom": 0, "magnetic_order": "none"}, "notes_on_the_results": {"notes": ["In so narrow a gap the coupling may have inverted the bands, which this calculation doesn't check.", "Without the coupling, neither edge is a threefold level that lies clear of the other bands, so no split-off energy is given.", "The remaining notes are on the crystal's structure and ground state.", "In r²SCAN, a gap as narrow as this crystal's is often half the real one, or less."]}, "run_times": {"this_property": ["r²SCAN+SOC single point with band energies (8 atoms, 100 k-points, with a search for the band edges over many further k-points): 6 s on 16 vCPUs (AMD EPYC)."]}}